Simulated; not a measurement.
{"film": "amorphous In–Ga–Zn oxide (In:Ga:Zn = 1:1:4)", "defect": "one H in an oxygen vacancy", "method": "Plane-wave PAW DFT in VASP 6.6.1, with the potentials In_d, Ga_d_GW, Zn, O and H, at 450 eV, in a periodic amorphous cell of about 72 metal atoms, made self-consistent at the one k-point (¼, ¼, ¼). Each run begins with a rough one in PBEsol, which in a charged cell gives a BRMIX warning, as it starts from neutral atoms. Every run is a single point at a structure that r²SCAN relaxed in our DFT code, in a cell that a learned potential had quenched. A defect's structure is a minimum from a search about one site. It needn't be the lowest there, nor its charge the stable one. The cell has one defect for about 100 O, and a uniform background cancels any charge. Its O are matched to the perfect film's by the least movement, which also names any vacant site, and a distance from the defect is from the nearest of that site and its H. r²SCAN and LAK are meta-GGAs, and HSE06 is a screened hybrid. A quadrupole coupling, as NMR sees it, is C_Q = eQV_zz/h, where V_zz is the largest principal value in size of the electric field gradient at the nucleus, with the atoms at rest and no spin. η is that tensor's asymmetry, from 0 to 1, and near 1 the sign of C_Q means little. Q is 2.85783 for ²H, −25.58 for ¹⁷O, 772 for ¹¹⁵In, 107 for ⁷¹Ga and 122 for ⁶⁷Zn, in mb (Pyykkö, Mol. Phys. 116, 1328, 2018), the last good to 8%. The cores are frozen, so their polarisation is left out. The atoms described are any H, any hydroxyl's O, the nearest metal to any H on metal and, where electrons are trapped, the nearby metal or pair of metals whose spheres gain most s electrons in r²SCAN. Beside an H, those must also match the metals that hold the electrons in our DFT code. If that leaves no O or no metal, the most changed one is added, which is that within 4 Å whose 1s level the defect moves most, up or down. In, Ga and Zn count as bonded to O within 2.65, 2.35 and 2.5 Å, and to H within 2.45, 2.2 and 2.25, and H to O within 1.3.", "film's_making": "The film is modelled by 6 cubic, periodic and stoichiometric cells of 156 atoms, with no surface and no hydrogen of their own. A learned potential cooled each from a melt, at 10 K/ps from 1,900 to 700 K, at no pressure. 2 more of this film's cells were dropped for beginning to crystallise. r²SCAN relaxed the cells to zero pressure, though a cube keeps a shear stress of about 1 GPa, and aged them: it put a vacancy (neutral, and +2) or a proton at each O, or a hydride beside each metal atom, relaxed, undid that and relaxed again, and kept any form that was over 0.04 eV lower with no O–O or metal–metal bond. A wider search can still find lower ones. A sputtered or ALD film isn't made so, and its structure may differ.", "known_errors": "Against PySCF's r²SCAN with all electrons in 11 small molecules, the gradients at In, Ga and Zn were on average 10 to 12% too small with the usual potentials, and 2 to 4% with semicore ones, which free the next s and p shells. With either they were about 4% too small at O, and 3% too large at H. In four cells of amorphous InGaZnO₄, semicore potentials raised In's by 10%, Ga's by 9% and Zn's by 4%. No value here is corrected for that. In five defects' cells with the usual potentials, a cutoff of 600 eV or four k-points moved an element's in r²SCAN by under 1% on average. No larger cell was tried, and no second code has repeated a film.", "lab_check": "Against seven measured couplings of Zn, Ga and O in crystalline oxides and hydroxides, r²SCAN's median miss was 20%, which misses our bar of 15%, LAK's 20% and HSE06's 18%. r²SCAN's were 20 to 26% too small at three Ga, 43% at the one Zn, and up to 17% too large at three O. With semicore potentials, which we tried afterwards, its median miss was 18%. We found none at In or H, or in a film.", "series": "Quadrupole couplings: single H atoms in oxygen vacancies in amorphous In–Ga–Zn oxide (In:Ga:Zn = 1:1:4)", "cell": {"name": "cell 4, site 118", "atoms_with_no_defect": "In12 Ga12 Zn48 O84", "side_Å": 12.52, "film's_density_g/cm³": 5.7}, "charge": "−1", "hydrogen_is": "H on metal", "metals_about_the_vacant_site_in_the_perfect_film": "GaZn2", "atoms_within_4_Å_of_the_defect_or_described_below,_by_their_numbers_in_this_cell,_xyz_in_Å": "the vacant site: -0.29 0.23 0.11; H 155: 0.00 0.00 0.00; Ga 18: 0.16 -1.50 0.67; Zn 59: 1.43 0.68 -0.72; O 148: -2.52 -0.76 -0.40; Zn 34: -2.56 1.10 -0.62; O 102: 1.74 -1.38 1.58; O 154: 1.82 -0.60 -2.19; O 151: 0.18 -2.94 -0.47; O 101: 1.09 2.56 -1.25; O 88: -1.03 -2.21 1.88; Zn 68: 0.79 -2.24 -2.18; O 139: 3.09 1.01 0.16; O 122: 1.42 2.58 2.12; O 143: -0.24 1.09 -3.38; Zn 28: -0.51 2.76 -2.41; O 106: -3.18 2.31 0.79; Zn 47: 0.99 3.62 0.44; O 81: -2.33 2.54 -1.83; Zn 49: -3.51 -1.56 1.07; In 4: -1.38 -0.93 3.57; O 90: -1.03 -2.45 -2.88; Ga 20: 1.35 0.34 -3.71; Ga 16: 3.07 1.82 1.79", "about_this_form": ["A wider search in r²SCAN has since found a lower form at this site and charge.", "Its H is bonded as at charge +1, and metals nearby trap the two further electrons. Except in Ga-rich films with no In, such forms nearly always lie over their site's form at +1 in HSE06, even with the Fermi level at the conduction edge.", "The film doesn't go back once this defect is undone, so its changes include a lasting rearrangement."], "nuclei": [{"nucleus": "²H of atom 155", "is": "an H on metal", "neighbours_(and_how_many_O_each_metal_has)": "Ga at 1.65 Å (3 O), Zn at 1.74 Å (3 O); nearest O at 2.67 and 2.72 Å", "C_Q_MHz": {"r²SCAN": 0.06, "LAK": 0.062, "HSE06": 0.062}, "η": {"r²SCAN": 0.53, "LAK": 0.52, "HSE06": 0.53}}, {"nucleus": "¹⁷O of atom 88", "is": "the most changed O within 4 Å", "neighbours_(and_how_many_O_each_metal_has)": "Ga at 1.84 Å (3 O), Ga at 1.89 Å (4 O), In at 2.14 Å (2 O)", "from_the_defect_Å": 3.08, "in_the_perfect_film": "Ga at 1.83 Å (4 O), Ga at 1.87 Å (4 O), In at 2.18 Å (6 O)", "moved_from_there_Å": 0.15, "in_the_perfect_film_in_r²SCAN": {"C_Q_MHz": 4.87, "η": 0.63}, "C_Q_MHz": {"r²SCAN": 4.27, "LAK": 4.05, "HSE06": 4.48}, "η": {"r²SCAN": 0.7, "LAK": 0.75, "HSE06": 0.67}}, {"nucleus": "⁷¹Ga of atom 18", "is": "the nearest metal to an H on metal", "neighbours": "O at 1.83, 1.84 and 1.84 Å; H at 1.65 Å; nearest metal Zn at 2.88 Å", "from_the_defect_Å": 1.65, "in_the_perfect_film": "O at 1.82, 1.82, 1.83 and 1.88 Å; nearest metal Ga at 2.97 Å", "moved_from_there_Å": 0.22, "in_the_perfect_film_in_r²SCAN": {"C_Q_MHz": 13.3, "η": 0.58}, "C_Q_MHz": {"r²SCAN": 12.7, "LAK": 12.7, "HSE06": 13.0}, "η": {"r²SCAN": 0.8, "LAK": 0.81, "HSE06": 0.82}}, {"nucleus": "¹¹⁵In of atom 4", "is": "a metal with a share of the trapped electrons", "neighbours": "O at 2.14 and 2.20 Å; nearest metal Zn at 2.62 Å", "from_the_defect_Å": 3.81, "in_the_perfect_film": "O at 2.13, 2.15, 2.18, 2.22, 2.32 and 2.36 Å; nearest metal Ga at 2.89 Å", "moved_from_there_Å": 3.21, "s_electrons_gained_in_r²SCAN": 0.4, "in_the_perfect_film_in_r²SCAN": {"C_Q_MHz": -194, "η": 0.35}, "C_Q_MHz": {"r²SCAN": 470, "LAK": 467, "HSE06": 479}, "η": {"r²SCAN": 0.72, "LAK": 0.78, "HSE06": 0.74}}], "other_atoms_within_4_Å": {"columns": "the atom (and its neighbours), its distance from the defect in Å, C_Q in MHz in the perfect film in r²SCAN, the same here in r²SCAN, LAK and HSE06, and η here in r²SCAN", "rows": ["Zn 59 (3 O and 1 H, was 4 O) 1.74 -21.4 16.2 16.2 16.4 0.69", "O 148 (InZn2, was In2Zn2) 2.49 2.37 4.61 4.41 4.70 0.40", "Zn 34 (3 O, was 4 O) 2.54 -19.2 49.6 50.4 50.8 0.51", "O 102 (InGaZn) 2.72 5.12 5.28 4.92 5.48 0.61", "O 154 (GaZn3) 2.91 2.62 2.93 2.79 3.02 0.21", "O 151 (InGaZn) 2.98 -3.96 -4.06 -3.86 -4.27 0.54", "O 101 (Zn4) 3.03 1.78 1.20 1.14 1.24 0.52", "Zn 68 (4 O) 3.23 -14.2 13.7 13.9 14.1 0.83", "O 139 (GaZn2) 3.25 5.49 5.33 5.04 5.50 0.47", "O 122 (InGaZn) 3.54 5.22 5.32 4.88 5.54 0.41", "O 143 (GaZn2) 3.56 4.33 3.94 3.53 4.17 0.52", "Zn 28 (4 O) 3.58 9.5 -12.9 13.2 -13.5 1.00", "O 106 (InZn3) 3.63 -2.27 -3.44 -3.26 -3.61 0.53", "Zn 47 (4 O) 3.64 -13.2 -9.7 -9.8 -10.2 0.38", "O 81 (Zn4) 3.64 2.06 2.81 2.64 2.93 0.79", "Zn 49 (4 O) 3.80 19.2 -22.4 -22.6 -23.4 0.75", "O 90 (In2GaZn) 3.92 3.60 3.24 3.04 3.37 0.55", "Ga 20 (4 O) 3.96 13.2 14.9 15.0 15.6 0.54", "Ga 16 (4 O) 3.99 8.7 10.0 10.1 10.6 0.45"]}, "run_times": ["r²SCAN ground state, with core levels and field gradients, in VASP, 2 runs (156 atoms): 595 to 666 s each on 16 vCPUs (AMD EPYC).", "LAK ground state, with core levels and field gradients, in VASP (156 atoms): 817 s on 16 vCPUs (AMD EPYC).", "HSE06 ground state, with core levels and field gradients, in VASP (156 atoms): 3,001 s on 16 vCPUs (AMD EPYC)."]}